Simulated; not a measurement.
{"formula": "Na5LiNi2(CO3)2(PO4)2", "space_group": "Pm", "property": "effective masses", "method": {"name": "r²SCAN+U without spin–orbit coupling or phonons, as the bare bands' conductivity masses, averaged over each edge's carriers at 300 K", "program": "The DFT code and BoltzTraP2 26.3.1"}, "notes": ["A carrier's mass is the harmonic mean over directions.", "The distance to the next band is the least at one k-point, among the states within 0.1 eV of the edge.", "The masses are averaged over magnetic domains.", "The moments are held in their order, which a real crystal may have lost at 300 K. Another order, even of nearly the same energy, can halve or double a heavy mass.", "Values are capped at 50 mₑ. A heavier mass is only rough, and the interpolation's noise can make it far too light.", "These masses can depend strongly on the U, and with the same U two codes differed by a quarter in one of our tests. Real carriers in such a crystal may hop as small polarons, which are left out.", "The remaining notes are on the crystal's structure and ground state.", "In our tests on oxides of divalent Mn or Ni, the gap in r²SCAN with a U was mostly too narrow, by up to 1.8 eV.", "r²SCAN+U can choose the wrong magnetic order, or give one to a crystal that really has none."], "caution": "Some of these results are doubtful; see the notes after them.", "structure": {"cell": {"a": 5.084, "b": 6.598, "c": 8.695, "beta": 92.28}, "sites": [["Na", "1a", 0, 0, 0], ["Na", "2c", 0.0291, 0.2572, 0.6507], ["Na", "2c", 0.5114, 0.2435, 0.1865], ["Li", "1b", 0.5465, 0.5, 0.8111], ["Ni", "1a", 0.5506, 0, 0.5727], ["Ni", "1b", 0.9872, 0.5, 0.2635], ["C", "1a", 0.4909, 0, 0.8558], ["C", "1b", 0.0706, 0.5, 0.9699], ["P", "1a", 0.0505, 0, 0.3327], ["P", "1b", 0.4869, 0.5, 0.505], ["O", "1a", 0.2864, 0, 0.763], ["O", "1a", 0.3524, 0, 0.3659], ["O", "1a", 0.4685, 0, 0.0013], ["O", "1a", 0.7186, 0, 0.7955], ["O", "1a", 0.9133, 0, 0.486], ["O", "1b", 0.1565, 0.5, 0.8334], ["O", "1b", 0.1864, 0.5, 0.4692], ["O", "1b", 0.2377, 0.5, 0.0863], ["O", "1b", 0.6277, 0.5, 0.3526], ["O", "1b", 0.8224, 0.5, 0.9952], ["O", "2c", 0.562, 0.3158, 0.6078], ["O", "2c", 0.9744, 0.1868, 0.2329]], "relaxed_in": "r²SCAN+U (U = 2.4 eV on Ni)", "starting_structure": "a calculated one from the Materials Project"}, "values": {"electron_mass_mₑ": "over 50", "electron_masses_by_direction_mₑ": {"along c": "over 50", "normal to the bc plane": "over 50", "along b": "over 50"}, "electron_density_of_states_mass_mₑ": 24, "effective_density_of_conduction_states_at_300_K_per_cm3": 2.9e+21, "distance_to_the_next_conduction_band_of_its_spin_eV": 0.33, "hole_mass_mₑ": 35, "hole_masses_by_direction_mₑ": {"along a": 15, "along b": "over 50", "normal to the ab plane": "over 50"}, "hole_density_of_states_mass_mₑ": 15, "effective_density_of_valence_states_at_300_K_per_cm3": 1.5e+21, "distance_to_the_next_valence_band_of_its_spin_eV": 0.02}, "ground_state": {"method": "r²SCAN+U", "program": "dft", "energy_above_hull_meV_per_atom": 13, "magnetic_order": "antiferromagnetic"}, "notes_on_the_results": {"notes": ["Electrons: 820 mₑ along c, 1700 normal to the bc plane and 2800 along b, with a harmonic mean of 1400. Their density-of-states mass, with all bands and valleys, is 23.8 mₑ. At the edge's own wavevector, the next band of its spin lies 0.34 eV higher. Among the states within 0.1 eV of the edge, that vertical distance falls to about 0.33 eV.", "Holes: 14.8 mₑ along a, 110 along b and 120 normal to the ab plane, with a harmonic mean of 35.3. Their density-of-states mass, with all bands and valleys, is 15.1 mₑ. At the edge's own wavevector, the next band of its spin lies 0.14 eV lower. Among the states within 0.1 eV of the edge, that vertical distance falls to about 0.02 eV.", "The magnetic cell is twice as large as the crystal's primitive cell. That folds the bands, so the next band can be the same one, brought from another wavevector."], "on_the_method": {"known_error": "We have no test on magnets or on bands as narrow as its electrons' and holes', whose masses depend strongly on the functional and the U, and whose real carriers often hop as small polarons."}}, "run_times": {"this_property": ["r²SCAN+U single point with band energies, 6 runs (52 atoms, 72 k-points, spin-polarised): from 3.6 min (bands at 50 k-points) to 8.9 min (bands at 160 k-points) on 16 vCPUs, summing to 37 min.", "BoltzTraP2, band interpolation and Boltzmann transport (52 atoms, 22 bands, 64 irreducible k-points): 4 s on 4 vCPUs (AMD EPYC).", "Together these used 9.8 vCPU-hours."]}}